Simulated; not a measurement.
{"formula": "Y3Ir2Al9", "space_group": "Immm", "property": "orbital make-up of the electronic states", "method": {"name": "r²SCAN, with Löwdin's projections of the states", "program": "our DFT code", "known_error": "In our tests on 61 crystals, our DFT code and VASP agreed within 0.05 eV on a centre and 1 point on a share nine times in ten, but another choice of orbitals often changes a share by 10 to 60% of itself, and typically moves a centre by 0.1 eV, or by 0.3 for an early metal's d and 0.7 for a metal's p."}, "notes": ["Our DFT code projects the states on free atoms' orbitals, made orthogonal by Löwdin's method, and our own script averages over energy, so counts and shares are approximate.", "A shell's centre is the mean energy of the middle 80% of its filled states, over all its element's atoms, and its marks are the means around their 10% and 90% points. Its count includes its share of the bonds, so a formally empty shell has one too.", "Energies are from the Fermi level, and states are counted down to −12 eV, or −17 for Y 4d and Al 3p. A shell may have gaps between its marks, so its centre is a mean and needn't be a level. Weight in a distant band can pull a mark far out, and the centre too.", "Densities of states are of both spins, and are converged to about 5%, except beside narrow peaks and in dips. Those at the Fermi level are averaged over about 0.1 eV, so beside a steep edge they take in its tail.", "The rest of the states lies in shells that aren't named, such as most elements' outer s, or in no orbital, as between the atoms. Most metals' empty p shells aren't projected on, so their neighbours' counts and shares take in part of that weight.", "The d shell of Y is wide enough to take in part of the neighbours' states, so its weight in the filled states and at the Fermi level can be too high.", "These states are calculated without spin–orbit coupling, which would split Ir 5d."], "values": {"filled_shells": {"Y 4d": {"electrons_per_atom": 2.2, "centre_eV": -2.42, "lower_mark_eV": -6.3, "upper_mark_eV": -0.5}, "Ir 5d": {"electrons_per_atom": 8.2, "centre_eV": -3.18, "lower_mark_eV": -5.1, "upper_mark_eV": -1.3}, "Al 3p": {"electrons_per_atom": 2.2, "centre_eV": -3.39, "lower_mark_eV": -7.2, "upper_mark_eV": -0.9}}, "states_at_the_fermi_level_per_eV_per_atom": 0.24, "mean_states_per_eV_per_atom_in_ranges_from_the_fermi_level": {"−1.5 to 0 eV": 0.47, "−0.3 to 0 eV": 0.26, "0 to 0.3 eV": 0.25, "0 to 1.5 eV": 0.35}, "shares_at_the_fermi_level_percent": {"Al 3p": 38, "Y 4d": 30, "Ir 5d": 22, "the rest": 10}, "states_at_the_fermi_level_per_eV_per_atom_of_its_element": {"Y 4d": 0.33, "Ir 5d": 0.37, "Al 3p": 0.14}}, "structure": {"cell": {"a": 4.283, "b": 9.643, "c": 12.315}, "sites": [["Y", "2a", 0, 0, 0], ["Y", "4i", 0, 0, 0.295], ["Ir", "4h", 0, 0.1784, 0.5], ["Al", "2d", 0.5, 0, 0.5], ["Al", "8l", 0, 0.2841, 0.1287], ["Al", "8l", 0, 0.3611, 0.3499]], "relaxed_in": "r²SCAN", "starting_structure": "a calculated one from the Alexandria database"}, "ground_state": {"method": "r²SCAN", "program": "our DFT code", "energy_above_hull_meV_per_atom": 98, "magnetic_order": "none"}, "notes_on_the_results": {"notes": ["Within 1.5 eV of the Fermi level the density of states, per eV and atom and averaged over about 0.1 eV, is highest (0.72) at the lower end of that range. Within 1.5 eV of the Fermi level it is lowest (0.19) at +0.50 eV."]}, "run_times": {"this_property": ["Our DFT code, r²SCAN single point with density of states (14 atoms, 9×9×9 k-mesh, 17×17×17 k-mesh for the density of states): 1.7 min on 16 vCPUs (Intel Xeon)."]}}